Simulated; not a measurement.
{"formula": "Ti2AgN", "space_group": "R-3m", "property": "optical response and colour of a metal", "method": {"name": "r²SCAN", "program": "dft", "known_error": "In our tests on 21 metals, its reflectance near 633 nm missed the measured one by 4 percentage points in the median, but by 19 to 28 in copper, TiN and AuAl₂, and in an earlier test by 38 in VN."}, "notes": ["The spectrum is that of independent particles, without local fields or spin–orbit coupling. The free electrons' damping isn't calculated, but taken as 0.1 eV. The transitions between bands are smeared by 0.1 eV, and their lifetimes, which would smooth peaks and dips, are left out.", "A reflectance is a flat surface's at normal incidence, and the colour is that of its mirror reflection in daylight. They and ε are means over polarisations. The film is free-standing and has that mean ε, and the sunlight is AM1.5G. The sphere is far smaller than the wavelength, and a value for a range is a mean over photon energy. The dip is the lowest clear local minimum from 390 to 750 nm, and its place is only rough.", "r²SCAN puts the filled d bands of Ag too high, so any transitions from them begin too low, in a true metal by some tenths of an eV.", "The lowest plasmon is taken as the first energy at which ε₁ rises through zero with an ε₂ under 2, or under 5 if that zero is sharp. The strongest peak of energy loss can lie far higher. Over 8 eV ε₁ often grazes zero, so the plasmon can be many eV wide, and another zero could have counted. Its energy hasn't been tested against measurement."], "values": {"unscreened_plasma_energy_of_free_electrons_eV": 2.66, "least_unscreened_plasma_energy_over_polarisations_eV": 2.02, "polarisation_of_plasmon_and_onset": "across c", "lowest_plasmon_eV": 13.24, "interband_onset_eV": null, "reflectance_percent": {"450 nm": 50, "550 nm": 49, "633 nm": 45, "650 nm": 45}, "permittivity_at_633_nm": {"ε1": 3.1, "ε2": 14}, "dip_in_reflectance": {"wavelength_nm": 650, "reflectance_percent": 45}, "interband_ε2": {"0.5 eV": 101, "0.75 eV": 57, "1 eV": 39, "1.25 eV": 29, "1.5 eV": 18, "2 eV": 15, "3 eV": 10, "5 eV": 7.4}, "colour_CIELAB": {"L*": 75, "a*": -1, "b*": 0, "C*": 1}, "sunlight_absorbed_by_an_opaque_piece_percent": 43, "daylight_through_a_10_nm_film_percent": 28, "width_of_hyperbolic_range_eV": 0.0, "absorption_of_a_small_sphere_in_water_um2_per_um3": {"400 to 700 nm": 18, "700 to 1350 nm": 6.6}, "mean_interband_ε2_from_800_to_2500_nm": 43}, "structure": {"cell": {"a": 3.01, "c": 20.764}, "sites": [["Ti", "6c", 0, 0, 0.2209], ["Ag", "3a", 0, 0, 0], ["N", "3b", 0, 0, 0.5]], "relaxed_in": "r²SCAN", "starting_structure": "a calculated one from the Alexandria database"}, "ground_state": {"method": "r²SCAN", "program": "dft", "energy_above_hull_meV_per_atom": 77, "magnetic_order": "none"}, "notes_on_the_results": {"notes": ["The free electrons' plasma energy is 2.66 eV (2.9 across c and 2.0 along c). The plasmon is given for light polarised across c, where the crystal conducts best. That polarisation's ε₁ first rises through zero at 0.20 eV, but with an ε₂ of 176 that is too damped to count as a plasmon. The lowest zero that is sharp, or has little loss, is the plasmon at 13.24 eV.", "Up to 8 eV, the mean ε₂ of the transitions between bands has a local peak of 10 at 4.7 eV. For light polarised across c, the ε₂ of the transitions between bands is already over 1 at 0.3 eV, the lowest energy that is looked at, so no onset is given. A clear window, in which it stays under 1 just above the plasmon, is looked for only where the plasmon lies under 5 eV.", "Between 0.5 and 5 eV, a small sphere of it in water absorbs with its most prominent peak at 1.72 eV, where its cross-section for each volume is 13 μm² per μm³ and ε is −0.57 + 13i for the polarisation that absorbs most. By 5 eV that cross-section has risen further, to 62. The sphere's plasmon needs ε₁ near −3.5 and a small ε₂.", "From 2.59 eV to 3.40 eV, ε₁ is negative for one polarisation and positive for another, and that is the widest of several such stretches. But to count as hyperbolic it has to be larger in size than ε₂ in both, and no such range is 0.05 eV wide. Within that stretch it comes nearest at 3.10 eV, where ε is −2.1 + 9.6i across c and 2.0 + 8.8i along c."]}, "run_times": {"this_property": ["r²SCAN single point with independent-particle optics (4 atoms, 1,372 k-points, 53 bands, k·p interpolation between the k-points): 37 s on 4 vCPUs (Intel Xeon)."]}}